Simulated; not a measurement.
{"material": "amorphous Hf₅₅Y₄₅ oxide", "family": "amorphous high-κ oxides", "design": {"base": "Hf", "second": "Y", "second_percent": 45, "third": null, "third_percent": 0, "fourth": null, "fourth_percent": 0, "nitrogen": 0}, "nominal_atomic_percent": {"Hf": 19.82, "O": 63.96, "Y": 16.22}, "method": "One cell of this glass, which learned potentials quenched from the melt and DFT then relaxed. One cell's values scatter about the glass's. Springs kept the hot anions from pairing. So fast a quench leaves more disorder than a real glass has, and the composition may really crystallise or unmix. VASP then calculated the cells in r²SCAN+rVV10 at one k-point, without spin. A cell counts as relaxed if no force is over 0.15 eV/Å. A learned potential proposes how the ions follow a strain or a field, and directions in which it slides are pinned. That can leave one cell's modulus a fifth too high. The moduli are Voigt's averages, an upper bound. Neighbours are counted within 1.32 times the cation's usual distance to its three nearest anions, and their means are over the cations. The mean bond length averages each kind of bond's median. The formation energy is from the elements' crystals and molecules, whose runs had their own cutoff and k-meshes, with no correction. The electrons' responses are plain r²SCAN's. The spectrum is of independent electrons on a finer mesh, with the empty bands raised by HSE06's shift. Tauc's line is fitted where α is 30,000 to 200,000 per cm, and no gap is given where it ends well below the cells' lowest transitions. The index is at 633 nm, from ε∞ in a finite field, with that spectrum's dispersion.", "check_against_measurements": {"summary": "Against measurements on dense films and bulk glasses of oxides and oxynitrides, this method's mean error, and its root-mean-square error in a change, were: density 1% low and 5% (45 cases); Young's modulus 18% low and 21% (29 cases); index 1% high and 3% (34 cases); dielectric constant κ 3% low and 37% (76 cases); Tauc gap 13% low and 23% (31 cases, and 1 with no value). Over amorphous materials of all sorts, they were 1% high and 2% for 50 bond lengths, and 1% high and 13% for 53 coordination numbers. No formation energy or thermal conductivity was compared.", "properties": {"density": {"bar": "met", "least_change_taken_as_resolved": "12%"}, "Young's modulus": {"bar": "missed, with an error in a change of 21% (23% among films), against a bar of 11% and 64% for predicting no change", "least_change_taken_as_resolved": "26%"}, "refractive index": {"bar": "missed, with an error in a change of 4.1% among films, against a bar of 3.5% and 19% for predicting no change", "least_change_taken_as_resolved": "7%"}, "dielectric constant κ": {"bar": "missed, with an error in a change of 37% (45% among films), against a bar of 15% and 90% for predicting no change", "least_change_taken_as_resolved": "57%"}, "Tauc gap": {"bar": "missed, with an error in a change of 23%, against a bar of 9% and 39% for predicting no change", "least_change_taken_as_resolved": "26%"}, "mean bond length": {"bar": "missed, with an error in a change of 2.7% among films, against a bar of 2% and 22% for predicting no change", "least_change_taken_as_resolved": "4%"}, "mean coordination number": {"bar": "missed, with an error in a change of 13% (15% among films), against a bar of 10% and 69% for predicting no change", "least_change_taken_as_resolved": "17%"}}}, "atoms_in_the_cell": {"Hf": 20, "O": 64, "Y": 16}, "density_g_per_cm3": 7.698, "youngs_modulus_gpa": 144.088, "mean_coordination": 6.417, "mean_bond_length_angstrom": 2.194, "formation_energy_ev_per_atom": -3.807, "bulk_modulus_gpa": 113.463, "shear_modulus_gpa": 55.919, "failures": [], "structure_from_the_learned_potential": {"cubic_cell_side_angstrom": 10.916, "positions_angstrom": {"Hf": [[7.895, 0.209, 5.085], [10.589, 4.926, 4.213], [8.979, 8.353, 3.702], [8.566, 2.666, 2.851], [0.579, 8.922, 9.233], [6.461, 3.114, 0.241], [4.022, 5.046, 5.943], [3.517, 1.731, 1.045], [6.219, 10.608, 2.145], [8.348, 8.697, 7.935], [0.555, 7.237, 1.897], [3.09, 10.658, 3.856], [8.711, 5.474, 1.256], [3.75, 7.415, 8.507], [2.171, 2.349, 5.545], [1.0, 1.56, 9.124], [8.654, 8.594, 0.35], [0.402, 5.675, 9.984], [5.976, 8.304, 5.297], [8.834, 0.835, 10.109]], "O": [[1.366, 1.235, 7.048], [7.715, 10.368, 8.809], [5.374, 9.133, 1.097], [9.921, 5.593, 5.954], [5.492, 1.122, 0.55], [5.46, 3.755, 9.453], [1.237, 5.412, 0.93], [1.345, 5.969, 3.486], [7.755, 10.429, 0.744], [3.947, 9.225, 9.542], [2.568, 10.88, 1.635], [7.194, 1.265, 3.336], [10.055, 8.906, 1.932], [9.721, 4.549, 10.652], [2.385, 6.258, 5.981], [8.367, 2.278, 0.734], [7.045, 5.18, 0.074], [7.305, 7.06, 7.167], [2.312, 6.017, 9.167], [7.851, 4.087, 7.57], [4.596, 0.833, 2.864], [2.818, 2.028, 10.127], [10.269, 1.757, 2.527], [10.558, 7.011, 8.687], [7.091, 9.579, 3.685], [9.983, 6.912, 0.385], [8.785, 3.666, 4.664], [7.208, 4.069, 2.247], [9.395, 1.087, 6.015], [7.525, 7.181, 4.509], [3.19, 3.413, 7.03], [1.636, 10.591, 9.125], [2.05, 2.795, 1.891], [5.786, 3.992, 5.743], [4.927, 6.794, 10.076], [9.851, 9.748, 10.096], [0.55, 3.476, 5.305], [1.999, 8.349, 7.868], [0.011, 1.084, 0.007], [9.79, 6.541, 2.997], [4.902, 6.563, 4.87], [4.538, 9.176, 4.038], [4.801, 0.735, 8.19], [3.418, 3.714, 4.351], [9.918, 1.747, 8.653], [1.759, 8.747, 2.703], [3.687, 6.84, 2.035], [7.707, 7.363, 1.69], [0.959, 3.69, 9.375], [7.714, 7.761, 9.697], [2.249, 9.523, 5.405], [10.534, 8.23, 4.959], [1.318, 8.043, 0.013], [4.666, 5.697, 7.737], [9.561, 10.376, 3.992], [4.703, 8.548, 6.949], [9.921, 4.231, 2.373], [6.492, 1.35, 5.866], [7.523, 9.483, 6.206], [10.28, 9.21, 7.451], [3.741, 1.007, 5.331], [1.366, 0.792, 4.16], [7.133, 1.807, 9.564], [4.583, 3.564, 1.244]], "Y": [[3.264, 10.346, 7.4], [5.673, 6.777, 1.135], [2.918, 4.73, 2.33], [5.364, 2.353, 4.333], [7.578, 5.339, 5.694], [3.199, 8.869, 0.793], [5.747, 10.585, 9.738], [9.691, 3.061, 6.829], [0.119, 3.106, 0.871], [0.464, 7.143, 6.639], [6.122, 2.457, 7.711], [6.671, 5.763, 8.896], [0.111, 10.428, 5.654], [2.915, 7.583, 4.279], [0.267, 10.847, 2.173], [3.291, 4.091, 9.12]]}}, "structure_relaxed_by_dft": {"cubic_cell_side_angstrom": 10.908, "positions_angstrom": {"Hf": [[7.902, 0.198, 5.089], [10.57, 4.913, 4.217], [8.969, 8.344, 3.704], [8.581, 2.643, 2.84], [0.572, 8.944, 9.215], [6.46, 3.109, 0.245], [4.009, 5.029, 5.94], [3.527, 1.735, 1.04], [6.215, 10.603, 2.144], [8.361, 8.671, 7.946], [0.551, 7.222, 1.908], [3.109, 10.655, 3.848], [8.686, 5.466, 1.281], [3.714, 7.41, 8.451], [2.18, 2.34, 5.538], [1.015, 1.566, 9.119], [8.651, 8.583, 0.365], [0.371, 5.712, 9.982], [5.983, 8.291, 5.287], [8.842, 0.836, 10.098]], "O": [[1.395, 1.2, 7.049], [7.725, 10.365, 8.778], [5.359, 9.139, 1.072], [9.919, 5.56, 5.986], [5.501, 1.124, 0.551], [5.45, 3.75, 9.463], [1.242, 5.416, 0.922], [1.342, 5.958, 3.494], [7.745, 10.423, 0.741], [3.954, 9.204, 9.496], [2.589, 10.865, 1.61], [7.198, 1.247, 3.335], [10.051, 8.892, 1.939], [9.695, 4.56, 10.655], [2.403, 6.276, 5.994], [8.38, 2.268, 0.742], [7.024, 5.197, 0.085], [7.293, 7.051, 7.175], [2.222, 6.027, 9.053], [7.832, 4.084, 7.582], [4.601, 0.85, 2.854], [2.828, 2.053, 10.113], [10.292, 1.755, 2.535], [10.471, 7.051, 8.683], [7.094, 9.567, 3.685], [9.963, 6.905, 0.396], [8.772, 3.675, 4.65], [7.22, 4.05, 2.237], [9.402, 1.097, 5.994], [7.527, 7.162, 4.514], [3.165, 3.418, 7.04], [1.66, 10.589, 9.18], [2.056, 2.797, 1.878], [5.776, 3.976, 5.758], [4.817, 6.75, 10.076], [9.829, 9.738, 10.086], [0.555, 3.465, 5.301], [1.982, 8.38, 7.841], [0.009, 1.078, 0.0], [9.775, 6.523, 3.001], [4.907, 6.547, 4.869], [4.552, 9.173, 4.015], [4.806, 0.728, 8.205], [3.409, 3.705, 4.355], [9.925, 1.742, 8.636], [1.753, 8.732, 2.681], [3.681, 6.844, 2.034], [7.704, 7.368, 1.716], [0.94, 3.696, 9.413], [7.644, 7.788, 9.719], [2.259, 9.517, 5.38], [10.539, 8.201, 4.952], [1.294, 8.003, 10.895], [4.654, 5.683, 7.734], [9.563, 10.36, 3.985], [4.689, 8.532, 6.911], [9.923, 4.219, 2.374], [6.497, 1.342, 5.861], [7.552, 9.449, 6.2], [10.283, 9.237, 7.441], [3.761, 1.01, 5.324], [1.387, 0.802, 4.15], [7.137, 1.806, 9.564], [4.6, 3.552, 1.267]], "Y": [[3.262, 10.355, 7.401], [5.66, 6.801, 1.115], [2.922, 4.728, 2.331], [5.38, 2.359, 4.322], [7.566, 5.329, 5.702], [3.184, 8.844, 0.756], [5.767, 10.548, 9.742], [9.679, 3.073, 6.829], [0.126, 3.115, 0.853], [0.463, 7.131, 6.647], [6.11, 2.447, 7.712], [6.641, 5.753, 8.894], [0.129, 10.423, 5.648], [2.921, 7.587, 4.279], [0.28, 10.833, 2.165], [3.283, 4.124, 9.132]]}}, "run_times": ["melt and quench on the learned potential PET-MAD-S 1.6 (with VASP's single points, to correct its pressure), 6 runs (97 to 100 atoms): 3,590 to 10,285 s each on 4 vCPUs (AMD EPYC, Intel Xeon).", "r²SCAN+rVV10 relaxation in VASP, 6 runs (97 to 100 atoms): 322 to 1,553 s each on 16 vCPUs (AMD EPYC).", "r²SCAN response to a field in VASP, 4 runs (97 to 100 atoms): 1,778 to 2,303 s each on 16 vCPUs (AMD EPYC).", "r²SCAN+rVV10 force constants in VASP, 4 runs (97 to 100 atoms): 570 to 921 s each on 16 vCPUs (AMD EPYC, Intel Xeon).", "r²SCAN+rVV10 elastic constants in VASP, 6 runs (97 to 100 atoms): 1,120 to 1,999 s each on 16 vCPUs (AMD EPYC, Intel Xeon).", "HSE06 levels in VASP, 4 runs (97 to 100 atoms): 174 to 496 s each on 16 vCPUs (AMD EPYC, Intel Xeon).", "r²SCAN optical spectrum in VASP, 4 runs (97 to 100 atoms): 530 to 1,240 s each on 16 vCPUs (AMD EPYC, Intel Xeon)."]}